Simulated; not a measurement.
{"formula": "CuS2O6F2", "space_group": "P-1", "property": "one free layer's structure and bands, and the energy to peel it off the crystal", "method": {"name": "r²SCAN+rVV10, with HSE06 for the gap that is marked so", "program": "dft", "known_error": "Layers with moments or a Hubbard U are all but untested against measurement, and in our tests of r²SCAN+rVV10 on others its exfoliation energies lay within the wide scatter of measurements for three crystals and 35% under the one measurement for a fourth, the gaps of 11 monolayers were on average a fifth narrower than tunnelling spectra give on a substrate (which itself narrows them), and the ionisation energies of three dichalcogenides were within 0.15 eV of the usual values on a substrate, so that with the narrow gaps their affinities came out 0.4 to 0.6 eV too large, while wide-gap BN's ionisation energy was 1.5 eV too small. Those tests were all without HSE06."}, "notes": ["The gap is called direct or indirect in the zone of the layer's magnetic cell.", "Here k is in the reciprocal vectors of the layer's cell.", "The layer's values leave out spin–orbit coupling.", "The free layer keeps the order of spins that it has within the crystal, and no other was tried.", "The shortest contact between the crystal's layers is F–F.", "The layer was relaxed with about 14 Å of vacuum between its images, keeping its symmetry, and wasn't tested for distortions or unstable vibrations. Its cell is converged to about 0.3% by its stress, with any steps made between relaxations in fixed cells.", "The space group and the ground state are the bulk crystal's, as are the sizes of the errors in the later notes, though their warnings about the method hold for the layer too.", "The remaining notes are on the crystal's structure and ground state.", "Without a U, the gap in r²SCAN+rVV10 of a compound with moments on an open d shell can be several times too narrow.", "r²SCAN+rVV10 can choose the wrong magnetic order, or give one to a crystal that really has none."], "caution": "Some of these results are doubtful; see the notes after them.", "structure": {"free_layer": {"layer_group_in_its_standard_setting": "p-1", "cell": {"a": 4.916, "b": 8.406, "gamma": 93.62}, "columns": ["element", "x", "y", "height_Å", "moment_within_its_sphere_μB"], "atoms": [["Cu", 0.0, 0.0, 0.0, 0.75], ["Cu", 0.5, 0.5, 0.0, -0.75], ["S", 0.4815, 0.1782, -1.572, 0.0], ["S", 0.9815, 0.6782, -1.572, 0.0], ["S", 0.0185, 0.3218, 1.572, 0.0], ["S", 0.5185, 0.8218, 1.572, 0.0], ["O", 0.268, 0.6704, -1.353, -0.01], ["O", 0.768, 0.1704, -1.353, 0.01], ["O", 0.3627, 0.3257, -1.174, -0.04], ["O", 0.8627, 0.8257, -1.174, 0.04], ["O", 0.3174, 0.0355, -1.172, 0.03], ["O", 0.8174, 0.5355, -1.172, -0.03], ["O", 0.1826, 0.4645, 1.172, -0.03], ["O", 0.6826, 0.9645, 1.172, 0.03], ["O", 0.1373, 0.1743, 1.174, 0.04], ["O", 0.6373, 0.6743, 1.174, -0.04], ["O", 0.232, 0.8296, 1.353, 0.01], ["O", 0.732, 0.3296, 1.353, -0.01], ["F", 0.446, 0.179, -3.117, 0.0], ["F", 0.946, 0.679, -3.117, 0.0], ["F", 0.054, 0.321, 3.117, 0.0], ["F", 0.554, 0.821, 3.117, 0.0]], "relaxed_in": "r²SCAN+rVV10"}, "bulk_crystal": {"cell": {"a": 4.749, "b": 4.929, "c": 6.752, "alpha": 92.41, "beta": 91.25, "gamma": 117.43}, "sites": [["Cu", "1a", 0, 0, 0], ["S", "2i", 0.34, 0.6754, 0.7682], ["O", "2i", 0.0607, 0.706, 0.8243], ["O", "2i", 0.3242, 0.3846, 0.8038], ["O", "2i", 0.3619, 0.0547, 0.1734], ["F", "2i", 0.3276, 0.6863, 0.5382]], "relaxed_in": "r²SCAN+rVV10", "starting_structure": "a calculated one from the Alexandria database"}}, "values": {"exfoliation_energy_meV_per_Å2": 12.2, "exfoliation_energy_meV_per_atom": 23, "layer_band_gap_eV": 1.3, "layer_gap_is_direct": null, "layer_least_direct_gap_eV": 1.32, "layer_least_direct_gap_at": "k = (0.5, 0)", "layer_band_gap_hse06_eV": 4.18, "layer_ionisation_energy_eV": 7.39, "layer_electron_affinity_eV": 6.08, "layer_magnetic_order": "antiferromagnetic", "layer_thickness_between_outermost_nuclei_Å": 6.23, "layer_strain_when_freed_percent": {"least": -0.5, "greatest": -0.2}, "layer_spacing_in_the_crystal_Å": 6.74, "shortest_contact_between_layers_Å": 2.81}, "ground_state": {"method": "r²SCAN+rVV10", "program": "dft", "energy_above_hull_meV_per_atom": 0, "magnetic_order": "antiferromagnetic"}, "notes_on_the_results": {"notes": ["The layer's gap comes out indirect, with its valence top at k = (0.5, −0.5) and its conduction bottom at k = (0, 0.5), but by under 0.1 eV, too little for the method to settle.", "In HSE06, by the DFT code, at the same positions and without spin–orbit coupling, the layer's gap is 4.18 eV. The crystal's gap in HSE06 is 4.17 eV.", "The cell given is the layer's magnetic one, with 2 times the area of its chemical cell.", "The remaining notes are on the crystal's structure and ground state.", "The crystal's relaxation began in space group P-3 with 11 atoms in the primitive cell, and didn't keep that symmetry."]}, "run_times": {"this_property": ["r²SCAN+rVV10 single point, 8 runs (22 atoms, spin-polarised): from 10 s to 14 s (both of those: 60 k-points) on 16 vCPUs (AMD EPYC), summing to 96 s.", "r²SCAN+rVV10 relaxation in a fixed cell, 5 runs (22 atoms, 15 k-points, spin-polarised, cell with vacuum): from 15 s (7 steps) to 21 s (6 steps) on 16 vCPUs (AMD EPYC), summing to 96 s.", "r²SCAN+rVV10 single point with band energies, 2 runs (22 atoms, 15 k-points, spin-polarised, cell with vacuum): 52 s (bands at 80 k-points) and 68 s (bands at 72 k-points) on 16 vCPUs (AMD EPYC).", "HSE06 single point with band energies (22 atoms, 12 k-points, bands at 2 k-points, spin-polarised, cell with vacuum): 42 s on 32 vCPUs (AMD EPYC).", "HSE06 single point with band energies (22 atoms, 30 k-points, bands at 4 k-points, spin-polarised): 65 s on 16 vCPUs (AMD EPYC).", "Together these used 2.0 vCPU-hours."]}}